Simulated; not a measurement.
{"material": "amorphous Hf₀.₈P₀.₂O₂.₁ on Ge", "family": "amorphous insulators on silicon, germanium and other cubic channels", "design": {"channel": "Ge", "host": "Hf", "guest": "P", "share": 0.2, "nitrogen": 0}, "what": "one periodic stack of amorphous Hf₀.₈P₀.₂O₂.₁ and Ge(001), with two interfaces", "formula": "Hf32Ge88O100P8", "method": "A stack is periodic, with two abrupt interfaces on Ge(001), and has no native oxide, interlayer, hydrogen or fixed charge. The insulator has just enough extra anions to take the electrons of the faces' cut bonds. The insulator was melted and quenched between the faces by the learned potential PET-MAD, with every mass set to 25 u, under restraints that keep the channel whole, its back bonds free of anions, the anions apart and the film unpolarised. Then r²SCAN relaxed it for up to about eight steps at one k-point, with the channel's inner planes held, and lined up the two sides by the potentials at their atoms. The insulator's edges are medians over 6 cells of the glass alone, which PET-MAD quenched and r²SCAN relaxed. They are from PBE0 with 1/ε∞ of exact exchange, in one snapshot of PET-MAD's zero-point and 300 K vibrations. The channel's edges are HSE06's at r²SCAN's lattice, with the valence edge raised as spin–orbit coupling raises r²SCAN's. The code is our DFT code, but for the channel's lattice and spin–orbit shift and the glass's ε∞, which are VASP's.", "check_against_measurements": {"summary": "This method failed its check, against internal photoemission from one group on 12 channels and photoemission from seven groups on silicon. Between channels, a change in the insulator's conduction edge over the channel's valence edge was 0.68 eV off (root mean square), where 0.5 was allowed and predicting no change gives 0.70. A change of insulator was 0.69 eV off for electrons, against 0.64, and 0.87 for holes, against 0.92. Without silica, both were about twice as far off as predicting no change. Against internal photoemission, the conduction edges of insulators other than silica lay 0.5 eV too low on silicon, on average, and 0.5 eV too high on germanium. Barriers for holes were 0.7 eV too high on average, and Al₂O₃'s and HfO₂'s on silicon 0.9 to 2.3 eV too high. Nine of the alloy channels weren't compared, SiGe among them. The channel's gap, which the barrier for electrons subtracts, is unchecked, as are the density, the permittivity and the bonds.", "properties": {}}, "caveats": ["The potential feels no long-range field, and it sets where the ions near the interface end up, and so the interface's dipole. Melting eight pairs again in r²SCAN moved their mean barriers by up to 0.7 eV, and the standard errors leave that out.", "A stack has a gap if r²SCAN gives it over 0.3 eV at its one k-point. The others are averaged in, and the mean is unsound if they are the majority.", "By our own rule, a cell is partly crystallised if its cations' strongest Bragg peak is over half a perfect crystal's. Glassy ones have 0.15 to 0.4 of it, and some lie between.", "The hybrid's gaps of these glasses can miss those of real films by about 2 eV either way. Silica's is 9.9 eV against a measured 8.9 (Afanas'ev and Stesmans, 2000)."], "against_photoemission": "This very pair wasn't compared. In the check's HfO₂ on Ge, the insulator's conduction edge over the channel's valence edge is 0.52 eV above one group's measured value, and the barrier for holes is within 0.1 eV of what follows from that group's gap of the insulator. This design may miss by another amount.", "this_stack": {"electron_barrier_ev": 2.951, "hole_barrier_ev": 3.388, "r2scan_gap_at_one_k_point_ev": 0.776}, "mean_of_all_stacks": {"electron_barrier_ev": 3.07, "hole_barrier_ev": 3.269, "percent_with_a_gap": 90.0}, "partly_crystallised": false, "strongest_bragg_peak_of_the_cations": 0.374, "mean_atom_of_the_channel_faces": {"bonds_to_insulator_anions": 2.125, "bonds_to_insulator_cations": 0.0, "bonds_along_the_face": 0.0, "share_with_under_four_bonds": 0.0}, "largest_force_left_ev_angstrom": 0.161, "quench_ps": 13.8, "structure_from_learned_potential": {"lattice_angstrom": [[11.361, 0.0, 0.0], [0.0, 11.361, 0.0], [0.0, 0.0, 32.59]], "sites_fractional": [["Ge", 0.9701, 0.9638, 0.4426], ["Ge", 0.2779, 0.2552, 0.437], ["Ge", 0.0528, 0.5552, 0.4359], ["Ge", 0.2659, 0.7657, 0.4292], ["Ge", 0.4814, 0.9778, 0.4282], ["Ge", 0.6969, 0.1783, 0.4436], ["Ge", 0.5577, 0.5483, 0.4384], ["Ge", 0.7632, 0.7554, 0.4277], ["Ge", 0.1359, 0.3819, 0.3979], ["Ge", 0.3755, 0.124, 0.3886], ["Ge", 0.12, 0.8821, 0.3927], ["Ge", 0.3917, 0.6257, 0.3932], ["Ge", 0.635, 0.3682, 0.4008], ["Ge", 0.8661, 0.1122, 0.3979], ["Ge", 0.6263, 0.872, 0.3877], ["Ge", 0.8926, 0.6266, 0.3899], ["Ge", 0.9985, 0.2506, 0.3546], ["Ge", 0.2458, 0.002, 0.3482], ["Ge", 0.0057, 0.7556, 0.347], ["Ge", 0.2564, 0.5008, 0.3506], ["Ge", 0.5054, 0.2569, 0.3504], ["Ge", 0.7512, 0.0016, 0.3479], ["Ge", 0.5016, 0.7492, 0.3466], ["Ge", 0.7555, 0.4943, 0.3518], ["Ge", 0.125, 0.125, 0.305], ["Ge", 0.375, 0.375, 0.305], ["Ge", 0.125, 0.625, 0.305], ["Ge", 0.375, 0.875, 0.305], ["Ge", 0.625, 0.125, 0.305], ["Ge", 0.875, 0.375, 0.305], ["Ge", 0.625, 0.625, 0.305], ["Ge", 0.875, 0.875, 0.305], ["Ge", 0.0, 0.0, 0.2614], ["Ge", 0.25, 0.25, 0.2614], ["Ge", 0.0, 0.5, 0.2614], ["Ge", 0.25, 0.75, 0.2614], ["Ge", 0.5, 0.0, 0.2614], ["Ge", 0.75, 0.25, 0.2614], ["Ge", 0.5, 0.5, 0.2614], ["Ge", 0.75, 0.75, 0.2614], ["Ge", 0.125, 0.375, 0.2179], ["Ge", 0.375, 0.125, 0.2179], ["Ge", 0.125, 0.875, 0.2179], ["Ge", 0.375, 0.625, 0.2179], ["Ge", 0.625, 0.375, 0.2179], ["Ge", 0.875, 0.125, 0.2179], ["Ge", 0.625, 0.875, 0.2179], ["Ge", 0.875, 0.625, 0.2179], ["Ge", 0.0, 0.25, 0.1743], ["Ge", 0.25, 0.0, 0.1743], ["Ge", 0.0, 0.75, 0.1743], ["Ge", 0.25, 0.5, 0.1743], ["Ge", 0.5, 0.25, 0.1743], ["Ge", 0.75, 0.0, 0.1743], ["Ge", 0.5, 0.75, 0.1743], ["Ge", 0.75, 0.5, 0.1743], ["Ge", 0.125, 0.125, 0.1307], ["Ge", 0.375, 0.375, 0.1307], ["Ge", 0.125, 0.625, 0.1307], ["Ge", 0.375, 0.875, 0.1307], ["Ge", 0.625, 0.125, 0.1307], ["Ge", 0.875, 0.375, 0.1307], ["Ge", 0.625, 0.625, 0.1307], ["Ge", 0.875, 0.875, 0.1307], ["Ge", 0.0037, 0.0022, 0.0839], ["Ge", 0.2485, 0.2498, 0.0853], ["Ge", 0.0039, 0.497, 0.0865], ["Ge", 0.2546, 0.7459, 0.0859], ["Ge", 0.5001, 0.9996, 0.0856], ["Ge", 0.7495, 0.2525, 0.087], ["Ge", 0.501, 0.5002, 0.0842], ["Ge", 0.7435, 0.7536, 0.0889], ["Ge", 0.1287, 0.3745, 0.04], ["Ge", 0.3744, 0.1256, 0.0418], ["Ge", 0.1302, 0.8688, 0.041], ["Ge", 0.3892, 0.6372, 0.0397], ["Ge", 0.6298, 0.3732, 0.0408], ["Ge", 0.8756, 0.1362, 0.0419], ["Ge", 0.6253, 0.8722, 0.0421], ["Ge", 0.8658, 0.6238, 0.0501], ["Ge", 0.9738, 0.2845, 0.9955], ["Ge", 0.2774, 0.9752, 0.9978], ["Ge", 0.9692, 0.7608, 0.0064], ["Ge", 0.246, 0.5177, 0.9997], ["Ge", 0.5245, 0.2244, 0.999], ["Ge", 0.7572, 0.999, 0.0007], ["Ge", 0.4991, 0.7796, 0.9854], ["Ge", 0.7676, 0.4981, 0.0002], ["O", 0.0985, 0.0149, 0.6254], ["P", 0.878, 0.4169, 0.7698], ["O", 0.0625, 0.4805, 0.8949], ["O", 0.5682, 0.909, 0.7644], ["Hf", 0.3721, 0.5636, 0.9103], ["P", 0.2023, 0.898, 0.7157], ["O", 0.2589, 0.755, 0.6147], ["O", 0.5384, 0.4921, 0.7746], ["O", 0.5696, 0.3407, 0.8372], ["Hf", 0.7104, 0.481, 0.5857], ["O", 0.8693, 0.7312, 0.7758], ["O", 0.4774, 0.331, 0.5342], ["O", 0.9552, 0.3127, 0.7792], ["O", 0.718, 0.5818, 0.9585], ["O", 0.2722, 0.9261, 0.6772], ["O", 0.5203, 0.302, 0.7223], ["P", 0.5179, 0.0356, 0.7612], ["Hf", 0.9158, 0.3886, 0.6688], ["O", 0.2497, 0.4867, 0.6023], ["O", 0.2277, 0.1687, 0.6699], ["O", 0.9806, 0.5625, 0.5476], ["O", 0.9027, 0.5121, 0.804], ["O", 0.7404, 0.6501, 0.5847], ["Hf", 0.0734, 0.6394, 0.9245], ["Hf", 0.5818, 0.0116, 0.9229], ["O", 0.7606, 0.197, 0.4922], ["Hf", 0.0787, 0.5302, 0.8263], ["O", 0.4119, 0.0805, 0.9187], ["O", 0.3694, 0.4991, 0.8536], ["O", 0.4014, 0.3441, 0.4583], ["O", 0.9197, 0.0146, 0.8888], ["O", 0.7054, 0.0416, 0.6726], ["O", 0.5791, 0.0776, 0.4568], ["P", 0.5186, 0.5862, 0.7395], ["P", 0.9233, 0.4673, 0.5206], ["O", 0.8967, 0.4183, 0.986], ["O", 0.9354, 0.7037, 0.9561], ["O", 0.55, 0.4927, 0.9027], ["O", 0.1895, 0.6608, 0.8097], ["O", 0.7084, 0.5738, 0.8565], ["O", 0.3721, 0.3185, 0.6463], ["P", 0.4204, 0.4068, 0.5007], ["Hf", 0.2207, 0.3561, 0.6817], ["O", 0.0248, 0.6685, 0.6369], ["Hf", 0.9112, 0.6657, 0.5921], ["O", 0.7609, 0.3233, 0.9232], ["O", 0.9333, 0.8318, 0.5751], ["O", 0.6146, 0.1265, 0.7713], ["O", 0.5564, 0.2016, 0.6426], ["Hf", 0.8452, 0.1668, 0.9062], ["O", 0.3948, 0.0237, 0.6186], ["O", 0.2191, 0.9684, 0.552], ["Hf", 0.535, 0.52, 0.8388], ["Hf", 0.5957, 0.3023, 0.7749], ["O", 0.5072, 0.5295, 0.6979], ["O", 0.79, 0.7692, 0.8906], ["P", 0.7939, 0.9502, 0.6883], ["O", 0.7889, 0.0771, 0.5876], ["O", 0.6617, 0.1441, 0.8913], ["O", 0.2351, 0.6694, 0.8986], ["O", 0.681, 0.7813, 0.813], ["Hf", 0.2268, 0.6246, 0.7474], ["O", 0.8937, 0.4635, 0.726], ["O", 0.3856, 0.8843, 0.9742], ["O", 0.8552, 0.4891, 0.6227], ["O", 0.5101, 0.6911, 0.8637], ["O", 0.8922, 0.8948, 0.9889], ["Hf", 0.137, 0.3023, 0.7712], ["Hf", 0.2529, 0.9261, 0.6099], ["O", 0.2151, 0.0396, 0.9516], ["O", 0.9075, 0.972, 0.6621], ["O", 0.3062, 0.4471, 0.5206], ["O", 0.2269, 0.1804, 0.4788], ["Hf", 0.1865, 0.6118, 0.6372], ["O", 0.5614, 0.939, 0.8693], ["O", 0.1357, 0.6168, 0.9814], ["Hf", 0.0594, 0.1112, 0.6779], ["O", 0.9923, 0.2321, 0.9439], ["O", 0.4319, 0.0403, 0.7976], ["O", 0.1066, 0.9081, 0.8161], ["O", 0.7252, 0.3413, 0.6685], ["O", 0.9656, 0.342, 0.5312], ["O", 0.4784, 0.6614, 0.9484], ["O", 0.8596, 0.853, 0.4565], ["Hf", 0.4041, 0.1267, 0.6645], ["O", 0.0362, 0.0225, 0.4852], ["O", 0.0788, 0.4321, 0.655], ["O", 0.7485, 0.2969, 0.5846], ["Hf", 0.2498, 0.0022, 0.8083], ["P", 0.2785, 0.0843, 0.9116], ["Hf", 0.5468, 0.3761, 0.6662], ["Hf", 0.6443, 0.6654, 0.9127], ["O", 0.1585, 0.6597, 0.4548], ["O", 0.2343, 0.2106, 0.9042], ["O", 0.9153, 0.2099, 0.6527], ["O", 0.6644, 0.6548, 0.4544], ["O", 0.5997, 0.0906, 0.9849], ["O", 0.0693, 0.2666, 0.7108], ["O", 0.9564, 0.4946, 0.4756], ["O", 0.294, 0.4627, 0.9512], ["Hf", 0.94, 0.9859, 0.5971], ["O", 0.2784, 0.9182, 0.7532], ["O", 0.9913, 0.1155, 0.5571], ["O", 0.0009, 0.6715, 0.8561], ["O", 0.5551, 0.4546, 0.6106], ["O", 0.768, 0.0135, 0.945], ["O", 0.6063, 0.8347, 0.9443], ["Hf", 0.0866, 0.3059, 0.8893], ["O", 0.6225, 0.6689, 0.7399], ["O", 0.1433, 0.3648, 0.8329], ["O", 0.7888, 0.4668, 0.5263], ["O", 0.1869, 0.1525, 0.7922], ["Hf", 0.1519, 0.1076, 0.5275], ["Hf", 0.6059, 0.3155, 0.9027], ["Hf", 0.843, 0.2103, 0.5438], ["O", 0.0683, 0.8214, 0.9084], ["O", 0.5043, 0.2877, 0.9505], ["Hf", 0.5097, 0.8399, 0.8275], ["O", 0.3744, 0.8739, 0.451], ["O", 0.1164, 0.4967, 0.7656], ["O", 0.9447, 0.2469, 0.8655], ["O", 0.4048, 0.6491, 0.7538], ["Hf", 0.826, 0.6856, 0.8333], ["O", 0.2315, 0.2298, 0.5658], ["O", 0.5045, 0.5111, 0.4896], ["Hf", 0.8997, 0.8765, 0.9223], ["Hf", 0.1673, 0.7942, 0.8538], ["O", 0.2761, 0.3466, 0.738], ["O", 0.3328, 0.8407, 0.8328], ["Hf", 0.7343, 0.8068, 0.7525], ["O", 0.7484, 0.8237, 0.6859], ["Hf", 0.7311, 0.1846, 0.6356], ["O", 0.0929, 0.9791, 0.7175], ["O", 0.2489, 0.5475, 0.6915], ["O", 0.1641, 0.7658, 0.7167], ["Hf", 0.3358, 0.3566, 0.5784], ["O", 0.2417, 0.009, 0.8751], ["O", 0.7498, 0.3767, 0.7736], ["O", 0.8159, 0.9663, 0.7346], ["O", 0.4638, 0.0577, 0.7191]]}, "structure_after_r2scan": {"lattice_angstrom": [[11.361, 0.0, 0.0], [0.0, 11.361, 0.0], [0.0, 0.0, 32.59]], "sites_fractional": [["Ge", 0.9678, 0.9627, 0.4416], ["Ge", 0.2789, 0.2499, 0.4406], ["Ge", 0.054, 0.5478, 0.4368], ["Ge", 0.2661, 0.7623, 0.4284], ["Ge", 0.4819, 0.9765, 0.4273], ["Ge", 0.6975, 0.1757, 0.4431], ["Ge", 0.5534, 0.5547, 0.4336], ["Ge", 0.7635, 0.7546, 0.4268], ["Ge", 0.141, 0.3783, 0.3994], ["Ge", 0.3724, 0.1229, 0.3897], ["Ge", 0.1182, 0.8792, 0.3933], ["Ge", 0.3907, 0.6288, 0.3899], ["Ge", 0.6317, 0.367, 0.4023], ["Ge", 0.8645, 0.1107, 0.3975], ["Ge", 0.6273, 0.8716, 0.3872], ["Ge", 0.8931, 0.6223, 0.3911], ["Ge", 0.9991, 0.2503, 0.3543], ["Ge", 0.2441, 0.0002, 0.3482], ["Ge", 0.0045, 0.7525, 0.3471], ["Ge", 0.2552, 0.4993, 0.3499], ["Ge", 0.5038, 0.2554, 0.3506], ["Ge", 0.7512, 0.0014, 0.3469], ["Ge", 0.5026, 0.7519, 0.3448], ["Ge", 0.7542, 0.4921, 0.352], ["Ge", 0.125, 0.125, 0.305], ["Ge", 0.375, 0.375, 0.305], ["Ge", 0.125, 0.625, 0.305], ["Ge", 0.375, 0.875, 0.305], ["Ge", 0.625, 0.125, 0.305], ["Ge", 0.875, 0.375, 0.305], ["Ge", 0.625, 0.625, 0.305], ["Ge", 0.875, 0.875, 0.305], ["Ge", 0.0, 0.0, 0.2614], ["Ge", 0.25, 0.25, 0.2614], ["Ge", 0.0, 0.5, 0.2614], ["Ge", 0.25, 0.75, 0.2614], ["Ge", 0.5, 0.0, 0.2614], ["Ge", 0.75, 0.25, 0.2614], ["Ge", 0.5, 0.5, 0.2614], ["Ge", 0.75, 0.75, 0.2614], ["Ge", 0.125, 0.375, 0.2179], ["Ge", 0.375, 0.125, 0.2179], ["Ge", 0.125, 0.875, 0.2179], ["Ge", 0.375, 0.625, 0.2179], ["Ge", 0.625, 0.375, 0.2179], ["Ge", 0.875, 0.125, 0.2179], ["Ge", 0.625, 0.875, 0.2179], ["Ge", 0.875, 0.625, 0.2179], ["Ge", 0.0, 0.25, 0.1743], ["Ge", 0.25, 0.0, 0.1743], ["Ge", 0.0, 0.75, 0.1743], ["Ge", 0.25, 0.5, 0.1743], ["Ge", 0.5, 0.25, 0.1743], ["Ge", 0.75, 0.0, 0.1743], ["Ge", 0.5, 0.75, 0.1743], ["Ge", 0.75, 0.5, 0.1743], ["Ge", 0.125, 0.125, 0.1307], ["Ge", 0.375, 0.375, 0.1307], ["Ge", 0.125, 0.625, 0.1307], ["Ge", 0.375, 0.875, 0.1307], ["Ge", 0.625, 0.125, 0.1307], ["Ge", 0.875, 0.375, 0.1307], ["Ge", 0.625, 0.625, 0.1307], ["Ge", 0.875, 0.875, 0.1307], ["Ge", 0.003, 0.003, 0.084], ["Ge", 0.244, 0.2515, 0.0861], ["Ge", 0.0002, 0.4974, 0.0872], ["Ge", 0.2506, 0.7493, 0.0861], ["Ge", 0.4979, 0.0009, 0.0863], ["Ge", 0.7478, 0.2536, 0.0882], ["Ge", 0.4967, 0.5034, 0.0847], ["Ge", 0.7417, 0.7547, 0.0895], ["Ge", 0.1183, 0.3711, 0.0402], ["Ge", 0.3684, 0.1268, 0.0433], ["Ge", 0.1266, 0.8688, 0.0394], ["Ge", 0.3766, 0.6346, 0.0392], ["Ge", 0.6242, 0.3732, 0.0431], ["Ge", 0.8693, 0.1336, 0.0429], ["Ge", 0.6175, 0.8685, 0.0427], ["Ge", 0.8606, 0.6216, 0.0505], ["Ge", 0.96, 0.2801, 0.9964], ["Ge", 0.276, 0.9791, 0.998], ["Ge", 0.9626, 0.7573, 0.0073], ["Ge", 0.2274, 0.518, 0.0012], ["Ge", 0.5172, 0.2262, 0.0024], ["Ge", 0.7527, 0.9931, 0.0041], ["Ge", 0.4873, 0.7724, 0.9876], ["Ge", 0.7577, 0.4962, 0.0015], ["O", 0.0625, 0.9967, 0.6271], ["P", 0.8421, 0.4027, 0.7677], ["O", 0.0297, 0.4708, 0.896], ["O", 0.5345, 0.8986, 0.7637], ["Hf", 0.348, 0.5611, 0.9105], ["P", 0.1572, 0.8828, 0.7201], ["O", 0.1943, 0.7367, 0.6151], ["O", 0.5024, 0.481, 0.7739], ["O", 0.5395, 0.3305, 0.837], ["Hf", 0.6497, 0.4449, 0.5706], ["O", 0.8332, 0.7225, 0.776], ["O", 0.55, 0.3716, 0.521], ["O", 0.9206, 0.3001, 0.7784], ["O", 0.6961, 0.5717, 0.9596], ["O", 0.2255, 0.8973, 0.6805], ["O", 0.4832, 0.2893, 0.7214], ["P", 0.4815, 0.023, 0.763], ["Hf", 0.8646, 0.3868, 0.6635], ["O", 0.206, 0.4702, 0.6009], ["O", 0.1923, 0.1533, 0.6693], ["O", 0.9518, 0.5495, 0.5502], ["O", 0.8618, 0.4985, 0.8019], ["O", 0.6852, 0.6115, 0.5684], ["Hf", 0.0453, 0.6281, 0.9262], ["Hf", 0.558, 0.0008, 0.9303], ["O", 0.769, 0.1776, 0.4914], ["Hf", 0.0373, 0.5148, 0.8255], ["O", 0.4008, 0.1005, 0.9228], ["O", 0.3416, 0.4896, 0.8548], ["O", 0.4109, 0.3305, 0.4612], ["O", 0.884, 0.999, 0.8876], ["O", 0.6654, 0.0242, 0.6714], ["O", 0.5786, 0.0774, 0.4558], ["P", 0.4831, 0.5755, 0.7388], ["P", 0.923, 0.4449, 0.5219], ["O", 0.8807, 0.411, 0.9848], ["O", 0.9114, 0.696, 0.9587], ["O", 0.5241, 0.4843, 0.9026], ["O", 0.1549, 0.6408, 0.8091], ["O", 0.6773, 0.5669, 0.8556], ["O", 0.3361, 0.3095, 0.6508], ["P", 0.4404, 0.4125, 0.4981], ["Hf", 0.178, 0.3411, 0.6824], ["O", 0.9573, 0.6335, 0.637], ["Hf", 0.8476, 0.6401, 0.5897], ["O", 0.7421, 0.3196, 0.9157], ["O", 0.8782, 0.8109, 0.5781], ["O", 0.5756, 0.117, 0.7723], ["O", 0.5195, 0.1871, 0.642], ["Hf", 0.8215, 0.155, 0.9066], ["O", 0.3623, 0.9982, 0.6257], ["O", 0.1951, 0.9603, 0.5563], ["Hf", 0.5052, 0.5102, 0.839], ["Hf", 0.5583, 0.2927, 0.7748], ["O", 0.4846, 0.5199, 0.6966], ["O", 0.7642, 0.7574, 0.8919], ["P", 0.7566, 0.9363, 0.6876], ["O", 0.7666, 0.0675, 0.5872], ["O", 0.6362, 0.1304, 0.896], ["O", 0.2052, 0.6599, 0.8997], ["O", 0.6501, 0.7839, 0.8154], ["Hf", 0.185, 0.6039, 0.7459], ["O", 0.8547, 0.4484, 0.7235], ["O", 0.3971, 0.9008, 0.974], ["O", 0.7924, 0.4729, 0.6165], ["O", 0.4793, 0.6817, 0.8641], ["O", 0.886, 0.8926, 0.9902], ["Hf", 0.1039, 0.2901, 0.7719], ["Hf", 0.2161, 0.9079, 0.6139], ["O", 0.2066, 0.0373, 0.9519], ["O", 0.8693, 0.9607, 0.6612], ["O", 0.3371, 0.4218, 0.5272], ["O", 0.2238, 0.1801, 0.4831], ["Hf", 0.1231, 0.5896, 0.6345], ["O", 0.5203, 0.9261, 0.8773], ["O", 0.1125, 0.6144, 0.9832], ["Hf", 0.0215, 0.0979, 0.6785], ["O", 0.9686, 0.2225, 0.9448], ["O", 0.4031, 0.0198, 0.8016], ["O", 0.0742, 0.9067, 0.8236], ["O", 0.6856, 0.3246, 0.6679], ["O", 0.976, 0.3262, 0.5362], ["O", 0.4549, 0.6608, 0.9479], ["O", 0.857, 0.8527, 0.4561], ["Hf", 0.3701, 0.1153, 0.6667], ["O", 0.0379, 0.0181, 0.4842], ["O", 0.0344, 0.4069, 0.6525], ["O", 0.7118, 0.2763, 0.5833], ["Hf", 0.2178, 0.995, 0.8126], ["P", 0.2685, 0.0994, 0.9144], ["Hf", 0.512, 0.3627, 0.6662], ["Hf", 0.6196, 0.6539, 0.9142], ["O", 0.1604, 0.6534, 0.454], ["O", 0.216, 0.224, 0.9115], ["O", 0.8771, 0.2037, 0.6536], ["O", 0.6604, 0.6559, 0.4528], ["O", 0.5884, 0.0915, 0.988], ["O", 0.0427, 0.2462, 0.7132], ["O", 0.9678, 0.4767, 0.4787], ["O", 0.2714, 0.4634, 0.9522], ["Hf", 0.9082, 0.9677, 0.5959], ["O", 0.2349, 0.9089, 0.7567], ["O", 0.971, 0.0984, 0.5571], ["O", 0.9667, 0.6577, 0.8553], ["O", 0.4988, 0.4177, 0.6044], ["O", 0.7503, 0.0057, 0.9485], ["O", 0.5997, 0.821, 0.9484], ["Hf", 0.0617, 0.299, 0.8911], ["O", 0.5823, 0.6628, 0.7428], ["O", 0.111, 0.3544, 0.8331], ["O", 0.79, 0.4175, 0.5231], ["O", 0.1697, 0.1447, 0.7906], ["Hf", 0.1384, 0.1023, 0.5302], ["Hf", 0.582, 0.3044, 0.9026], ["Hf", 0.8317, 0.2075, 0.5446], ["O", 0.0379, 0.8068, 0.9078], ["O", 0.499, 0.298, 0.9556], ["Hf", 0.4771, 0.8369, 0.832], ["O", 0.3754, 0.871, 0.4493], ["O", 0.0703, 0.483, 0.7651], ["O", 0.928, 0.227, 0.8663], ["O", 0.3633, 0.6303, 0.7495], ["Hf", 0.7922, 0.6804, 0.8339], ["O", 0.2277, 0.2168, 0.5694], ["O", 0.4656, 0.5367, 0.48], ["Hf", 0.8724, 0.866, 0.9237], ["Hf", 0.1333, 0.7721, 0.8525], ["O", 0.238, 0.352, 0.7384], ["O", 0.2973, 0.8304, 0.8366], ["Hf", 0.6983, 0.7997, 0.7536], ["O", 0.7143, 0.8088, 0.6862], ["Hf", 0.696, 0.1678, 0.6345], ["O", 0.051, 0.9689, 0.7195], ["O", 0.1944, 0.5374, 0.6882], ["O", 0.1139, 0.7528, 0.7244], ["Hf", 0.3167, 0.3544, 0.5853], ["O", 0.2375, 0.0356, 0.8751], ["O", 0.7143, 0.3585, 0.7711], ["O", 0.7787, 0.9576, 0.7336], ["O", 0.4189, 0.0484, 0.7227]]}, "definitions": "The barrier for holes is the channel's valence edge less the insulator's, and that for electrons is the insulator's conduction edge less the channel's. By our own rule, the glass's valence edge passes over one filled level for every 20 anions, which in oxides usually puts it 0.2 to 0.7 eV under the highest, and with nitrogen can put it further. Its conduction edge passes over up to as many empty levels that are spread over fewer than ten atoms.", "run_times": ["r²SCAN and HSE06 on the channel's crystal in our DFT code (8 atoms): 44 s on 16 vCPUs (Intel Xeon).", "melt, quench and vibrations of the glass with PET-MAD, 6 runs (93 atoms): 1,009 to 1,897 s each on 4 vCPUs (AMD EPYC, Intel Xeon).", "r²SCAN relaxation of the glass in our DFT code, 6 runs (93 atoms): 113 to 845 s each on 16 vCPUs (AMD EPYC).", "levels of the glass in our DFT code, once with HSE06 and twice with dielectric-dependent PBE0, 6 runs (93 atoms): 370 to 1,429 s each on 16 vCPUs (AMD EPYC, Intel Xeon).", "melt and quench of the insulator on the channel with PET-MAD, 10 runs (228 atoms): 677 to 1,354 s each on 16 vCPUs (AMD EPYC, Intel Xeon).", "r²SCAN relaxation of the stack in our DFT code, 10 runs (228 atoms): 340 to 886 s each on 16 vCPUs (AMD EPYC, Intel Xeon)."]}